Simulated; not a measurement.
{"formula": "Li6BiSb", "space_group": "R-3m", "property": "refractive index and optical absorption", "method": {"name": "r²SCAN by independent particles, moved to HSE06's gap, without excitons, local fields, phonons or spin–orbit coupling", "program": "dft", "known_error": "In our tests on 54 crystals with direct gaps over 1.2 eV, it missed the refractive index measured below the gap by 3% on average, while Abbe numbers were about a quarter too high, and absorption near the edge was often only half the measured."}, "notes": ["If p, d or f levels of Bi and Sb form a band edge, spin–orbit coupling mixes them, which can brighten a weak or forbidden transition, though not one that parity forbids.", "The onsets share the error of HSE06's gap. In our tests on 56 compounds of Tl, Pb or Bi, HSE06 without spin–orbit coupling missed the measured gap by 0.5 eV on average, and was usually too wide.", "Coordinates of k are in the reciprocal axes of the conventional cell.", "The remaining notes are on the crystal's structure and ground state.", "Without spin–orbit coupling, the gap in r²SCAN of a compound of Pb, Bi or Po can be far wider than the real one, as it is in PbTe and Bi₂Te₃.", "With spin–orbit coupling a gap in r²SCAN is usually too narrow, so it needn't be nearer the real one than the gap without."], "caution": "Some of these results are doubtful; see the notes after them.", "structure": {"cell": {"a": 4.682, "c": 22.943}, "sites": [["Li", "6c", 0, 0, 0.1263], ["Li", "6c", 0, 0, 0.2501], ["Li", "6c", 0, 0, 0.3763], ["Bi", "3a", 0, 0, 0], ["Sb", "3b", 0, 0, 0.5]], "relaxed_in": "r²SCAN", "starting_structure": "a calculated one from the Alexandria database"}, "values": {"refractive_index_at_long_wavelengths": 3.12, "electronic_permittivity": 9.72, "refractive_index_at_589_nm": 3.74, "refractive_index_at_589_nm_by_polarisation": {"across c": 3.75, "along c": 3.72}, "birefringence_at_long_wavelengths": 0.002, "birefringence_at_589_nm": 0.028, "abbe_number": null, "onset_of_direct_absorption_at_1_per_μm_eV": 2.21, "onset_above_band_gap_eV": 1.26, "onset_of_direct_absorption_at_10_per_μm_eV": 2.78, "direct_absorption_at_589_nm_per_μm": 0.4, "efficiency_of_an_ideal_solar_cell_0.5_μm_thick_by_direct_absorption_percent": 7.5}, "ground_state": {"method": "r²SCAN", "program": "dft", "energy_above_hull_meV_per_atom": 10, "magnetic_order": "none"}, "notes_on_the_results": {"notes": ["Every transition is moved up by 0.10 eV, which makes the least direct gap 1.69 eV, as in HSE06. The band gap in HSE06 is 0.95 eV, and without phonons nothing is absorbed between the two.", "The transition across r²SCAN's least direct gap, at the zone-boundary point k = (0, 0.5, 1), is weak: its Kane energy 2|p|²/m is 0.15 eV, as a mean over polarisations (0.08 across c and 0.29 along c). That is summed over the 2 transitions within about 0.03 eV of the lowest. The first transition at that point whose mean Kane energy is 1 eV or more lies 1.57 eV higher.", "Direct absorption that is under 1 per μm, but can still matter in a thick piece, begins at the least direct gap of 1.69 eV.", "The polarisations' onsets lie close together: their spread, from where one reaches 1 per μm to where all do, is 0.02 eV.", "Up to 9 eV, the mean ε₂, smoothed by 0.1 eV, has a peak of 43 at 3.7 eV.", "Light of 589 nm lies above the direct gap, so the index there is the real part of a complex one, which we haven't tested and which can change fast with the wavelength. The mean index rises by 0.6649 from 656 to 486 nm, for an Abbe number of 4.1, which doesn't count, since the crystal absorbs at or near those wavelengths.", "Sunlight (AM1.5G) offers 51.1 mA/cm² above the band gap of 0.95 eV, of which a film 500 nm thick on a mirror, with no reflection at its front, absorbs 13.0 by direct transitions. With only the radiative loss of a perfect absorber with that gap, a film's efficiency would be 7.5%. With so indirect a gap a real film also absorbs with a phonon's help, as silicon does, and could be far more efficient.", "Spin–orbit coupling, which is left out, narrows the least direct gap by 0.39 eV, and may move the onsets by as much. The absorption at 589 nm could then be much stronger. A solar cell's efficiency could be far from this one."]}, "run_times": {"this_property": ["HSE06 single point with band energies (8 atoms, 108 k-points, bands at 3 k-points): 8 s on 16 vCPUs (AMD EPYC).", "r²SCAN single point with independent-particle optics (8 atoms, 256 k-points, 54 bands, k·p interpolation between the k-points): 93 s on 4 vCPUs (Intel Xeon).", "r²SCAN single point with independent-particle optics (8 atoms, 256 k-points, 1 k-point for the optics, 13 empty bands): 11 s on 4 vCPUs (Intel Xeon).", "Together these used 9.1 vCPU-minutes."]}}